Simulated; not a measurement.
{"formula": "CrS6F2", "space_group": "C2/m", "property": "lattice thermal conductivity", "of": {"temperature_K": 300}, "method": {"name": "harmonic phonons by finite displacements in r²SCAN+rVV10", "program": "Our DFT code for the forces and phonopy 4.13 for the interpolation, with our own scripts for the force constants and sums", "known_error": "In our tests of r²SCAN, 11 of 136 crystals with a measured structure had an imaginary mode, and in 7 crystals whose lowest mode was at 20i to 73i cm⁻¹, VASP's lay within 9 cm⁻¹ of it."}, "notes": ["Wavevectors q are in the reciprocal axes of the conventional cell.", "The remaining notes are on the crystal's structure and ground state.", "Without a U, the gap in r²SCAN+rVV10 of a compound with moments on an open d shell can be several times too narrow.", "r²SCAN+rVV10 can choose the wrong magnetic order, or give one to a crystal that really has none."], "caution": "Some of these results are doubtful; see the notes after them.", "values": {"conductivity_W_per_m_K": null}, "structure": {"cell": {"a": 9.183, "b": 10.55, "c": 3.444, "beta": 87.29}, "sites": [["Cr", "2a", 0, 0, 0], ["S", "4i", 0.2965, 0, 0.8929], ["S", "8j", 0.1022, 0.3439, 0.8658], ["F", "4h", 0, 0.1114, 0.5]], "relaxed_in": "r²SCAN+rVV10", "starting_structure": "a calculated one from the Alexandria database"}, "ground_state": {"method": "r²SCAN+rVV10", "program": "our DFT code", "energy_above_hull_meV_per_atom": 314, "magnetic_order": "antiferromagnetic"}, "notes_on_the_results": {"notes": ["No conductivity was calculated, since the Boltzmann equation needs every phonon to be real.", "There are imaginary modes at 3 of the 6 wavevectors that were calculated. The lowest calculated mode is 144i cm⁻¹ at the zone-boundary point q = (1, 0, 0). It has 99% of its kinetic energy on F, and moves the atoms mostly along c. F moves furthest. So the crystal would distort at 0 K, unless zero-point motion prevents it. Heat can make such a structure stable, which harmonic phonons can't show."]}, "run_times": {"this_property": ["Our DFT code, r²SCAN+rVV10 single point, 74 runs (spin-polarised): from 14 s (18 atoms, 160 k-points) to 81 s (36 atoms, 80 k-points) on 16 vCPUs (AMD EPYC), summing to 55 min.", "Our DFT code, PBEsol+U single point, 4 runs (18 atoms, spin-polarised): from 8 s to 10 s (both of those: 16 k-points, light settings) on 4 vCPUs (AMD EPYC), summing to 38 s.", "Our DFT code, PBEsol+U search for the lowest filling of the orbitals, 2 runs (18 atoms, spin-polarised, light settings): 5 s (8 k-points) and 19 s (12 k-points) on 4 vCPUs (AMD EPYC).", "Our DFT code, PBEsol+U relaxation, 2 runs (18 atoms, spin-polarised): 12 s (120 k-points, 2 steps) and 17 s (30 k-points, 11 steps) on 16 vCPUs (AMD EPYC).", "Our DFT code, PBEsol+U single point with band energies, 3 runs (18 atoms, 120 k-points, spin-polarised): from 12 s (bands at 30 k-points) to 16 s (bands at 78 k-points) on 16 vCPUs (AMD EPYC), summing to 42 s.", "Our DFT code, PBEsol+U DFPT permittivity and Born charges with their ground state (18 atoms, 75 k-points, further k-points of its own for the field's response, spin-polarised): 25 s on 16 vCPUs (AMD EPYC).", "phonopy, phonon spectrum and thermal properties from given force constants (9 atoms): 3 s on 4 vCPUs (AMD EPYC).", "phonopy, phonon density of states from given force constants (9 atoms): 2 s on 4 vCPUs (AMD EPYC).", "Together these used 15 vCPU-hours."]}}